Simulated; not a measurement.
{"formula": "BaMgGa2Sn2", "space_group": "P-3m1", "property": "Mössbauer parameters", "of": {"nucleus": "119Sn"}, "method": {"name": "r²SCAN", "program": "dft", "known_error": "In our tests its isomer shifts missed 27 measured ones by 0.12 mm/s on average, and its splittings were typically a quarter off, and too large for tin(II)."}, "notes": ["The parameters are for atoms at rest. Velocities are for the γ ray of 23.87 keV. The splitting has the sign of eQVzz, for the excited level's tabulated quadrupole moment Q of −132 mb (Stone, IAEA, INDC(NDS)-0833, 2021).", "The isomer shift is against CaSnO₃ or SnO₂, from the density at the nucleus by a straight line that is fitted to the measured shifts of 27 sites. How well it ranks similar crystals hasn't been tested.", "Spin–orbit coupling is left out, which can move the gradients at and beside Sn. In our tests it moved some heavy elements' by next to nothing, and Bi's in Bi₂Se₃ by over half.", "The remaining notes are on the crystal's structure and ground state.", "r²SCAN puts grey tin, the reference for Sn, about 0.1 eV per atom too far below white tin, the metal (against the real difference in Mehl et al., arXiv:2010.07168). So a metal's formation energy can be about 0.1 eV too high for each Sn atom, as our fit to measured intermetallics also finds, with a wide scatter. That changes its energy above the hull only where elemental Sn is a competing phase."], "structure": {"cell": {"a": 4.893, "c": 7.739}, "sites": [["Ba", "1a", 0, 0, 0], ["Mg", "1b", 0, 0, 0.5], ["Ga", "2d", "1/3", "2/3", 0.3547], ["Sn", "2d", "1/3", "2/3", 0.7175]], "relaxed_in": "r²SCAN", "starting_structure": "a calculated one from the Alexandria database"}, "values": {"sites": {"Sn": {"isomer_shift_mm_per_s": 2.12, "quadrupole_splitting_mm_per_s": 0.93, "Vzz_1e21_V_per_m2": -11.2, "asymmetry": 0, "Vzz_axis": "along c (towards a neighbouring Ga)"}}}, "ground_state": {"method": "r²SCAN", "program": "dft", "energy_above_hull_meV_per_atom": 71, "magnetic_order": "none"}, "notes_on_the_results": {"notes": ["By Löwdin's projections, Sn's valence shell holds 1.37 s and 2.86 p electrons, of which the p orbital along the axis of Vzz holds 1.03 electrons, and the two across it 0.92 each on average. These counts move charge from anions to cations, so they compare only between sites with like neighbours, and to about 0.03 electron. In our tests an imbalance of under 0.2 electron followed the gradient poorly. In a few test crystals an s electron was worth about +3.6 mm/s of shift, and a p electron −0.4."]}, "run_times": {"this_property": ["r²SCAN single point with electric field gradients (6 atoms, 3,087 k-points): 14 s on 16 vCPUs (AMD EPYC).", "r²SCAN single point with electric field gradients (6 atoms, 1,521 k-points): 25 s on 4 vCPUs (AMD EPYC).", "r²SCAN single point (6 atoms, 700 k-points): 16 s on 4 vCPUs (AMD EPYC).", "Together these used 6.5 vCPU-minutes."]}}